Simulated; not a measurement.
{"formula": "K2Pu2Br7", "space_group": "Cmmm", "property": "band gap", "method": {"name": "HSE06, without phonons or spin–orbit coupling", "program": "dft"}, "notes": ["HSE06 exaggerates a metal's splitting of the spins, and can make a half-metal of one that really has no such gap, or no moments.", "The calculation keeps the crystal's symmetry, so it could miss a gap that needs orbitals or charges to order, or atoms to pair.", "The remaining notes are on the crystal's structure and ground state.", "A partly filled 5f shell has several states in r²SCAN, and a calculation can end in one that is up to 0.1 eV per atom above the lowest, with another gap and another ranking of the magnetic orders. In our tests, r²SCAN's volumes for metals with moments on plutonium ran from 6% too small to 10% too large. In our tests, r²SCAN put plutonium's dihalides, Pu₂Cl₅ and Pu₂Br₅ 50 to 150 meV per atom below mixtures of the metal and the trihalide. That is doubtful, since a study of the phase diagram of Pu and PuCl₃ found no lower chloride (Los Alamos report LADC-5728).", "The ground state's moments on plutonium are the spins alone, without the orbital moments that spin–orbit coupling brings. The real moments on plutonium, and their order, may be quite different, and in many such metals they vanish.", "DFT can miss strong correlation in the 5f bands of plutonium, so the real states at the Fermi level may be quite different.", "Without a U, r²SCAN+rVV10 can turn an insulating oxide or halide with moments into a metal.", "r²SCAN+rVV10 can give a metal moments that are too large, or that the real one lacks, and can choose the wrong order."], "caution": "Some of these results are doubtful; see the notes after them.", "structure": {"cell": {"a": 9.383, "b": 10.977, "c": 7.538}, "sites": [["K", "4g", 0.264, 0, 0], ["Pu", "4j", 0, 0.2204, 0.5], ["Br", "2c", 0.5, 0, 0.5], ["Br", "4k", 0, 0, 0.2658], ["Br", "8m", 0.25, 0.25, 0.2518]], "relaxed_in": "r²SCAN+rVV10", "starting_structure": "a calculated one from the Alexandria database"}, "values": {"band_gap_eV": 0.0, "gap_of_one_spin_eV": 4.88}, "ground_state": {"method": "r²SCAN+rVV10", "program": "dft", "energy_above_hull_meV_per_atom": 36, "band_gap_eV": 0.0, "band_gap_with_spin_orbit_eV": 0.0, "magnetic_order": "ferromagnetic", "kind_of_order_is_decided_in_this_method": false}, "notes_on_the_results": {"notes": ["The bands touch, cross or nearly do, so any gap is under 0.05 eV.", "The band edges aren't followed once the gap has closed, so how far the bands overlap or have crossed is unknown.", "It is a half-metal in HSE06: the minority spin has a gap of 4.88 eV, with the Fermi level about 3.5 eV above the gap's lower edge.", "In r²SCAN+rVV10 it is a half-metal too.", "The remaining notes are on the crystal's structure and ground state.", "The magnetic order is undecided, since the lowest states are too close to rank with confidence."], "on_the_method": {"known_error": "In our tests HSE06 and r²SCAN disagreed on which magnets are half-metals, as on Co₂MnSi and Co₂FeSi, and we have no test of one spin's gap against measurement."}}, "run_times": {"this_property": ["HSE06 single point with band energies (11 atoms, 48 k-points, bands at 5 k-points, spin-polarised): 8.5 min on 16 vCPUs (Intel Xeon).", "HSE06 single point with band energies (11 atoms, 48 k-points, bands at 5 k-points, spin-polarised): 41 min on 32 vCPUs (Intel Xeon).", "PBEsol+U single point, 3 runs (11 atoms, 8 k-points, spin-polarised): 17 to 20 s each on 4 vCPUs (Intel Xeon), summing to 55 s.", "PBEsol+U search for the lowest filling of the orbitals (11 atoms, 8 k-points, spin-polarised, light settings): 2.2 min on 4 vCPUs (Intel Xeon).", "Together these used 24 vCPU-hours."]}}